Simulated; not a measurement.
{"material": "amorphous Er₀.₅Si₀.₅O₁.₀₇N₀.₄₆ on GaN", "family": "amorphous insulators on GaN and silicon carbide", "design": {"channel": "GaN", "host": "Si", "guest": "Er", "share": 0.5, "nitrogen": 0.3}, "what": "one periodic stack of amorphous Er₀.₅Si₀.₅O₁.₀₇N₀.₄₆ and GaN(0001), with two interfaces", "formula": "Er23Ga120H18N143O55Si23", "method": "Quenched from the melt with the learned potential PET-MAD, and partly relaxed in r²SCAN (our DFT code) with the channel's inner planes held. The barriers use this stack's line-up, HSE06 edges for the channel, and dielectric-dependent PBE0 edges for the vibrating glass. The channel is two mirrored halves, whose backs are capped with hydrogen and face each other across a gap.", "check_against_measurements": {"summary": "Barriers for holes were compared with 18 photoemission values from three groups, mostly of simple oxides on GaN. A change of insulator within one group's values was 0.63 eV off, against 1.03 eV for predicting no change, but among the metal oxides alone it was hardly better than predicting no change. Barriers for electrons failed the same check (1.6 eV off, no better than no change), and oxynitrides, the interface's own dipole and the other properties are unchecked.", "properties": {"barrier for holes": {"bar": "missed, with an error in a change of 0.63 eV, where 0.5 was allowed and predicting no change gives 1.03", "least_change_taken_as_resolved": "0.65 eV"}}, "failed": {"barrier for electrons": "an error in a change of 1.63 eV, against a bar of 0.50 and 1.60 for predicting no change"}}, "known_limit": "Against 12 measured cases on GaN and SiC, ten of this method's conduction edges were within about 0.8 eV, as often high as low. MgO's was about 3 eV too low, and that of an oxide of Al and Ti 1.5 eV too high. So a change in the barrier for electrons between insulators was no better than predicting none. Where our DFT code holds a lanthanide's 4f shell in the core, it uses pslibrary's PAW files with an added f projector. That projector was set by agreement with VASP, so a repeat in VASP isn't wholly independent.", "caveats": ["The learned potential treated Er as Y. DFT has Er with its 4f shell in the core, so the edges leave out any 4f levels.", "By our own rule, a cell is partly crystallised if its cations' strongest Bragg peak is over half a perfect crystal's. Glassy ones have 0.15 to 0.4 of it, and some lie between.", "The hybrid's gaps of these glasses can miss those of real films by about 2 eV either way. Silica's is 9.9 eV against a measured 8.9 (Afanas'ev and Stesmans, 2000), and MgO's barriers on GaN are 2.3 eV for holes and 0.1 for electrons, against a measured 1.2 and 2.8 (Supardan and colleagues, 2019)."], "against_photoemission": "This very pair wasn't compared. In the check's SiO₂ on GaN, the barrier for holes is within 0.1 eV of the median of 2 series of measurements (whose values span 1.2 eV). Nitrogen moves the valence edge, and this design may miss by another amount.", "quench_ps": 13.8, "partly_crystallised": false, "strongest_bragg_peak_of_the_cations": 0.216, "barriers_ev": {"electrons": 2.402, "holes": -0.054}, "r2scan_gap_at_one_k_point_ev": 1.502, "largest_force_left_ev_angstrom": 0.112, "structure_from_learned_potential": {"lattice_angstrom": [[9.567, 5.524, 0.0], [-9.567, 5.524, 0.0], [0.0, 0.0, 46.666]], "sites_fractional": [["Ga", 0.9898, 0.4806, 0.6013], ["Ga", 0.1699, 0.8348, 0.602], ["Ga", 0.0012, 0.0033, 0.5978], ["Ga", 0.1699, 0.3335, 0.5999], ["Ga", 0.3286, 0.6637, 0.6066], ["Ga", 0.3422, 0.1732, 0.5985], ["Ga", 0.5047, 0.5048, 0.6], ["Ga", 0.6704, 0.8378, 0.6], ["Ga", 0.5131, 0.0102, 0.6016], ["Ga", 0.6682, 0.3358, 0.6019], ["Ga", 0.8397, 0.6693, 0.6012], ["Ga", 0.8426, 0.1884, 0.6002], ["N", 0.161, 0.6599, 0.5903], ["N", 0.3402, 0.0031, 0.5879], ["N", 0.1717, 0.1672, 0.587], ["N", 0.3372, 0.5047, 0.5888], ["N", 0.4983, 0.8323, 0.5897], ["N", 0.5058, 0.3399, 0.5862], ["N", 0.6727, 0.6705, 0.5873], ["N", 0.8344, 0.0107, 0.5881], ["N", 0.6715, 0.175, 0.5862], ["N", 0.834, 0.5019, 0.5884], ["N", 0.0036, 0.835, 0.5868], ["N", 0.0119, 0.3359, 0.5833], ["Ga", 0.1662, 0.665, 0.547], ["Ga", 0.3343, 0.9999, 0.5457], ["Ga", 0.1675, 0.1675, 0.5449], ["Ga", 0.3334, 0.5012, 0.5462], ["Ga", 0.4985, 0.8325, 0.5466], ["Ga", 0.5015, 0.3345, 0.5448], ["Ga", 0.6677, 0.6668, 0.5453], ["Ga", 0.8331, 0.0021, 0.5454], ["Ga", 0.667, 0.1677, 0.545], ["Ga", 0.8334, 0.5, 0.5458], ["Ga", 0.0007, 0.8327, 0.5451], ["Ga", 0.0012, 0.3336, 0.5435], ["N", 0.0, 0.5, 0.5319], ["N", 0.1667, 0.8333, 0.5319], ["N", 0.0, 0.0, 0.5319], ["N", 0.1667, 0.3333, 0.5319], ["N", 0.3333, 0.6667, 0.5319], ["N", 0.3333, 0.1667, 0.5319], ["N", 0.5, 0.5, 0.5319], ["N", 0.6667, 0.8333, 0.5319], ["N", 0.5, 0.0, 0.5319], ["N", 0.6667, 0.3333, 0.5319], ["N", 0.8333, 0.6667, 0.5319], ["N", 0.8333, 0.1667, 0.5319], ["Ga", 0.0, 0.5, 0.4899], ["Ga", 0.1667, 0.8333, 0.4899], ["Ga", 0.0, 0.0, 0.4899], ["Ga", 0.1667, 0.3333, 0.4899], ["Ga", 0.3333, 0.6667, 0.4899], ["Ga", 0.3333, 0.1667, 0.4899], ["Ga", 0.5, 0.5, 0.4899], ["Ga", 0.6667, 0.8333, 0.4899], ["Ga", 0.5, 0.0, 0.4899], ["Ga", 0.6667, 0.3333, 0.4899], ["Ga", 0.8333, 0.6667, 0.4899], ["Ga", 0.8333, 0.1667, 0.4899], ["N", 0.1667, 0.6667, 0.4762], ["N", 0.3333, 1.0, 0.4762], ["N", 0.1667, 0.1667, 0.4762], ["N", 0.3333, 0.5, 0.4762], ["N", 0.5, 0.8333, 0.4762], ["N", 0.5, 0.3333, 0.4762], ["N", 0.6667, 0.6667, 0.4762], ["N", 0.8333, 1.0, 0.4762], ["N", 0.6667, 0.1667, 0.4762], ["N", 0.8333, 0.5, 0.4762], ["N", 0.0, 0.8333, 0.4762], ["N", 1.0, 0.3333, 0.4762], ["Ga", 0.1667, 0.6667, 0.4343], ["Ga", 0.3333, 1.0, 0.4343], ["Ga", 0.1667, 0.1667, 0.4343], ["Ga", 0.3333, 0.5, 0.4343], ["Ga", 0.5, 0.8333, 0.4343], ["Ga", 0.5, 0.3333, 0.4343], ["Ga", 0.6667, 0.6667, 0.4343], ["Ga", 0.8333, 1.0, 0.4343], ["Ga", 0.6667, 0.1667, 0.4343], ["Ga", 0.8333, 0.5, 0.4343], ["Ga", 0.0, 0.8333, 0.4343], ["Ga", 1.0, 0.3333, 0.4343], ["N", 0.0, 0.5, 0.4206], ["N", 0.1667, 0.8333, 0.4206], ["N", 0.0, 0.0, 0.4206], ["N", 0.1667, 0.3333, 0.4206], ["N", 0.3333, 0.6667, 0.4206], ["N", 0.3333, 0.1667, 0.4206], ["N", 0.5, 0.5, 0.4206], ["N", 0.6667, 0.8333, 0.4206], ["N", 0.5, 0.0, 0.4206], ["N", 0.6667, 0.3333, 0.4206], ["N", 0.8333, 0.6667, 0.4206], ["N", 0.8333, 0.1667, 0.4206], ["Ga", 0.0, 0.5, 0.3786], ["Ga", 0.1667, 0.8333, 0.3786], ["Ga", 0.0, 0.0, 0.3786], ["Ga", 0.1667, 0.3333, 0.3786], ["Ga", 0.3333, 0.6667, 0.3786], ["Ga", 0.3333, 0.1667, 0.3786], ["Ga", 0.5, 0.5, 0.3786], ["Ga", 0.6667, 0.8333, 0.3786], ["Ga", 0.5, 0.0, 0.3786], ["Ga", 0.6667, 0.3333, 0.3786], ["Ga", 0.8333, 0.6667, 0.3786], ["Ga", 0.8333, 0.1667, 0.3786], ["N", 0.1667, 0.6667, 0.3649], ["N", 0.3333, 1.0, 0.3649], ["N", 0.1667, 0.1667, 0.3649], ["N", 0.3333, 0.5, 0.3649], ["N", 0.5, 0.8333, 0.3649], ["N", 0.5, 0.3333, 0.3649], ["N", 0.6667, 0.6667, 0.3649], ["N", 0.8333, 1.0, 0.3649], ["N", 0.6667, 0.1667, 0.3649], ["N", 0.8333, 0.5, 0.3649], ["N", 0.0, 0.8333, 0.3649], ["N", 1.0, 0.3333, 0.3649], ["H", 0.3333, 1.0, 0.343], ["H", 0.1667, 0.1667, 0.343], ["H", 0.3333, 0.5, 0.343], ["H", 0.5, 0.8333, 0.343], ["H", 0.6667, 0.6667, 0.343], ["H", 0.6667, 0.1667, 0.343], ["H", 0.8333, 0.5, 0.343], ["H", 0.0, 0.8333, 0.343], ["H", 1.0, 0.3333, 0.343], ["Ga", 0.9876, 0.4938, 0.9943], ["Ga", 0.1667, 0.8311, 0.9986], ["Ga", 0.9974, 0.0018, 0.9994], ["Ga", 0.1697, 0.3342, 0.0036], ["Ga", 0.3305, 0.669, 0.0032], ["Ga", 0.3354, 0.1667, 0.9995], ["Ga", 0.507, 0.502, 0.9983], ["Ga", 0.6683, 0.8379, 0.9995], ["Ga", 0.5025, 0.0036, 0.0038], ["Ga", 0.6638, 0.3287, 0.9988], ["Ga", 0.8308, 0.6653, 0.0043], ["Ga", 0.8349, 0.1674, 0.001], ["N", 0.1559, 0.6592, 0.0132], ["N", 0.3311, 0.9993, 0.0144], ["N", 0.1691, 0.1674, 0.0129], ["N", 0.3374, 0.5017, 0.0125], ["N", 0.501, 0.8346, 0.0145], ["N", 0.4999, 0.3333, 0.0135], ["N", 0.6645, 0.6703, 0.0144], ["N", 0.8333, 0.0005, 0.0152], ["N", 0.6695, 0.1676, 0.015], ["N", 0.8289, 0.4946, 0.0136], ["N", 0.0026, 0.8355, 0.0133], ["N", 0.0037, 0.3371, 0.0127], ["Ga", 0.1631, 0.6651, 0.055], ["Ga", 0.3322, 0.9995, 0.056], ["Ga", 0.167, 0.1657, 0.0558], ["Ga", 0.3351, 0.5006, 0.0558], ["Ga", 0.5014, 0.834, 0.0563], ["Ga", 0.5006, 0.3334, 0.0552], ["Ga", 0.6658, 0.6675, 0.0559], ["Ga", 0.8331, 0.9997, 0.056], ["Ga", 0.6674, 0.1674, 0.0563], ["Ga", 0.8333, 0.498, 0.0554], ["Ga", 0.0015, 0.8344, 0.0555], ["Ga", 0.9999, 0.3348, 0.0554], ["N", 0.0, 0.5, 0.0694], ["N", 0.1667, 0.8333, 0.0694], ["N", 0.0, 0.0, 0.0694], ["N", 0.1667, 0.3333, 0.0694], ["N", 0.3333, 0.6667, 0.0694], ["N", 0.3333, 0.1667, 0.0694], ["N", 0.5, 0.5, 0.0694], ["N", 0.6667, 0.8333, 0.0694], ["N", 0.5, 0.0, 0.0694], ["N", 0.6667, 0.3333, 0.0694], ["N", 0.8333, 0.6667, 0.0694], ["N", 0.8333, 0.1667, 0.0694], ["Ga", 0.0, 0.5, 0.1113], ["Ga", 0.1667, 0.8333, 0.1113], ["Ga", 0.0, 0.0, 0.1113], ["Ga", 0.1667, 0.3333, 0.1113], ["Ga", 0.3333, 0.6667, 0.1113], ["Ga", 0.3333, 0.1667, 0.1113], ["Ga", 0.5, 0.5, 0.1113], ["Ga", 0.6667, 0.8333, 0.1113], ["Ga", 0.5, 0.0, 0.1113], ["Ga", 0.6667, 0.3333, 0.1113], ["Ga", 0.8333, 0.6667, 0.1113], ["Ga", 0.8333, 0.1667, 0.1113], ["N", 0.1667, 0.6667, 0.125], ["N", 0.3333, 1.0, 0.125], ["N", 0.1667, 0.1667, 0.125], ["N", 0.3333, 0.5, 0.125], ["N", 0.5, 0.8333, 0.125], ["N", 0.5, 0.3333, 0.125], ["N", 0.6667, 0.6667, 0.125], ["N", 0.8333, 1.0, 0.125], ["N", 0.6667, 0.1667, 0.125], ["N", 0.8333, 0.5, 0.125], ["N", 0.0, 0.8333, 0.125], ["N", 1.0, 0.3333, 0.125], ["Ga", 0.1667, 0.6667, 0.167], ["Ga", 0.3333, 1.0, 0.167], ["Ga", 0.1667, 0.1667, 0.167], ["Ga", 0.3333, 0.5, 0.167], ["Ga", 0.5, 0.8333, 0.167], ["Ga", 0.5, 0.3333, 0.167], ["Ga", 0.6667, 0.6667, 0.167], ["Ga", 0.8333, 1.0, 0.167], ["Ga", 0.6667, 0.1667, 0.167], ["Ga", 0.8333, 0.5, 0.167], ["Ga", 0.0, 0.8333, 0.167], ["Ga", 1.0, 0.3333, 0.167], ["N", 0.0, 0.5, 0.1807], ["N", 0.1667, 0.8333, 0.1807], ["N", 0.0, 0.0, 0.1807], ["N", 0.1667, 0.3333, 0.1807], ["N", 0.3333, 0.6667, 0.1807], ["N", 0.3333, 0.1667, 0.1807], ["N", 0.5, 0.5, 0.1807], ["N", 0.6667, 0.8333, 0.1807], ["N", 0.5, 0.0, 0.1807], ["N", 0.6667, 0.3333, 0.1807], ["N", 0.8333, 0.6667, 0.1807], ["N", 0.8333, 0.1667, 0.1807], ["Ga", 0.0, 0.5, 0.2226], ["Ga", 0.1667, 0.8333, 0.2226], ["Ga", 0.0, 0.0, 0.2226], ["Ga", 0.1667, 0.3333, 0.2226], ["Ga", 0.3333, 0.6667, 0.2226], ["Ga", 0.3333, 0.1667, 0.2226], ["Ga", 0.5, 0.5, 0.2226], ["Ga", 0.6667, 0.8333, 0.2226], ["Ga", 0.5, 0.0, 0.2226], ["Ga", 0.6667, 0.3333, 0.2226], ["Ga", 0.8333, 0.6667, 0.2226], ["Ga", 0.8333, 0.1667, 0.2226], ["N", 0.1667, 0.6667, 0.2363], ["N", 0.3333, 1.0, 0.2363], ["N", 0.1667, 0.1667, 0.2363], ["N", 0.3333, 0.5, 0.2363], ["N", 0.5, 0.8333, 0.2363], ["N", 0.5, 0.3333, 0.2363], ["N", 0.6667, 0.6667, 0.2363], ["N", 0.8333, 1.0, 0.2363], ["N", 0.6667, 0.1667, 0.2363], ["N", 0.8333, 0.5, 0.2363], ["N", 0.0, 0.8333, 0.2363], ["N", 1.0, 0.3333, 0.2363], ["H", 0.3333, 1.0, 0.2582], ["H", 0.1667, 0.1667, 0.2582], ["H", 0.3333, 0.5, 0.2582], ["H", 0.5, 0.8333, 0.2582], ["H", 0.6667, 0.6667, 0.2582], ["H", 0.6667, 0.1667, 0.2582], ["H", 0.8333, 0.5, 0.2582], ["H", 0.0, 0.8333, 0.2582], ["H", 1.0, 0.3333, 0.2582], ["O", 0.1916, 0.8635, 0.6407], ["Si", 0.2359, 0.5949, 0.6783], ["Si", 0.4169, 0.4804, 0.9329], ["N", 0.7767, 0.8974, 0.734], ["O", 0.8447, 0.1568, 0.9623], ["Si", 0.6153, 0.5837, 0.8032], ["Er", 0.1913, 0.0436, 0.6628], ["O", 0.8706, 0.1495, 0.864], ["N", 0.2659, 0.9035, 0.8484], ["N", 0.9801, 0.0044, 0.9596], ["Er", 0.0014, 0.2317, 0.8231], ["Si", 0.3398, 0.8438, 0.9513], ["Si", 0.149, 0.2841, 0.7621], ["O", 0.903, 0.9784, 0.8308], ["N", 0.1113, 0.6705, 0.8163], ["Er", 0.9583, 0.1123, 0.714], ["Er", 0.5213, 0.6685, 0.671], ["O", 0.8611, 0.8672, 0.6845], ["Er", 0.1649, 0.5129, 0.9322], ["O", 0.2332, 0.6491, 0.7554], ["Si", 0.7945, 0.3772, 0.9372], ["N", 0.3586, 0.1927, 0.7934], ["N", 0.4967, 0.638, 0.8037], ["N", 0.3337, 0.6668, 0.6476], ["O", 0.1911, 0.1562, 0.8666], ["O", 0.1946, 0.7074, 0.6925], ["O", 0.4922, 0.3478, 0.6881], ["O", 0.0089, 0.2773, 0.7463], ["N", 0.8746, 0.6804, 0.7194], ["O", 0.0394, 0.4314, 0.8475], ["Er", 0.9638, 0.9868, 0.8751], ["O", 0.1138, 0.959, 0.9056], ["O", 0.6343, 0.3383, 0.6419], ["O", 0.474, 0.0022, 0.9624], ["N", 0.5903, 0.2473, 0.8557], ["N", 0.8243, 0.0213, 0.9126], ["O", 0.8224, 0.661, 0.9648], ["Si", 0.2725, 0.7686, 0.8324], ["O", 0.7114, 0.7028, 0.9186], ["Er", 0.2668, 0.1998, 0.9128], ["Er", 0.2298, 0.8537, 0.8932], ["N", 0.3323, 0.0165, 0.6944], ["N", 0.2998, 0.6413, 0.8508], ["O", 0.4104, 0.6136, 0.9209], ["Er", 0.6614, 0.4679, 0.7219], ["O", 0.3893, 0.8451, 0.9186], ["Si", 0.7915, 0.7715, 0.7149], ["O", 0.171, 0.3379, 0.7946], ["O", 0.78, 0.7112, 0.7973], ["O", 0.626, 0.6457, 0.7095], ["Er", 0.2919, 0.8358, 0.7346], ["Er", 0.6623, 0.6024, 0.8749], ["O", 0.0757, 0.4651, 0.6735], ["Er", 0.3883, 0.6048, 0.7551], ["Si", 0.1645, 0.523, 0.8713], ["Si", 0.995, 0.502, 0.821], ["O", 0.4514, 0.4101, 0.9054], ["O", 0.3329, 0.7032, 0.9645], ["Er", 0.8787, 0.9402, 0.782], ["N", 0.6062, 0.4846, 0.8321], ["Er", 0.3824, 0.8947, 0.6649], ["O", 0.7885, 0.4088, 0.6958], ["N", 0.9549, 0.4582, 0.9539], ["Er", 0.3401, 0.1311, 0.8407], ["Si", 0.0081, 0.3197, 0.654], ["O", 0.6232, 0.0426, 0.8825], ["Er", 0.957, 0.6123, 0.6839], ["Si", 0.7947, 0.137, 0.8948], ["Si", 0.5169, 0.301, 0.7793], ["Si", 0.4923, 0.1574, 0.9464], ["Er", 0.5785, 0.8195, 0.9106], ["N", 0.1864, 0.8358, 0.9571], ["O", 0.5024, 0.8499, 0.7429], ["O", 0.1648, 0.4084, 0.8922], ["Si", 0.696, 0.5839, 0.9417], ["N", 0.1011, 0.1088, 0.7597], ["O", 0.8597, 0.696, 0.6431], ["O", 0.1318, 0.3072, 0.6387], ["N", 0.6489, 0.2845, 0.9591], ["Si", 0.6748, 0.3783, 0.8315], ["O", 0.3384, 0.5754, 0.6998], ["Er", 0.9674, 0.7597, 0.826], ["N", 0.5923, 0.7602, 0.8605], ["O", 0.646, 0.3021, 0.7986], ["Si", 0.84, 0.0188, 0.9494], ["O", 0.722, 0.1029, 0.7228], ["O", 0.9841, 0.9755, 0.6376], ["O", 0.5751, 0.4737, 0.7743], ["O", 0.9429, 0.3812, 0.7975], ["O", 0.4432, 0.8366, 0.8208], ["O", 0.2947, 0.3733, 0.7442], ["O", 0.577, 0.8824, 0.6897], ["O", 0.8478, 0.4938, 0.8328], ["Si", 0.6394, 0.9298, 0.7227], ["O", 0.1473, 0.1425, 0.6963], ["Er", 0.3207, 0.1747, 0.7231], ["O", 0.358, 0.1661, 0.9594], ["Si", 0.4606, 0.6962, 0.8346], ["N", 0.7656, 0.2673, 0.907], ["O", 0.9063, 0.1928, 0.6753], ["O", 0.1265, 0.6183, 0.8931], ["O", 0.7015, 0.8162, 0.6392], ["N", 0.8884, 0.3293, 0.6322], ["Er", 0.6831, 0.9802, 0.8359], ["Er", 0.7997, 0.233, 0.766], ["Er", 0.9962, 0.834, 0.9414], ["O", 0.256, 0.9885, 0.7548], ["O", 0.3606, 0.2158, 0.6385], ["O", 0.7506, 0.4937, 0.9223], ["O", 0.8865, 0.7597, 0.8679], ["N", 0.5397, 0.5142, 0.9585], ["N", 0.4584, 0.1383, 0.9103], ["Er", 0.7111, 0.2112, 0.6718], ["O", 0.559, 0.0482, 0.6401], ["N", 0.7978, 0.0849, 0.7952], ["Si", 0.4995, 0.3484, 0.6535], ["O", 0.0989, 0.9526, 0.8024], ["Si", 0.8503, 0.8374, 0.6505], ["Si", 0.5999, 0.1871, 0.8884], ["Si", 0.205, 0.0603, 0.7787], ["O", 0.6856, 0.8799, 0.9598], ["O", 0.5113, 0.4934, 0.6408], ["O", 0.2582, 0.3703, 0.9458], ["O", 0.5437, 0.2653, 0.7466]]}, "structure_after_r2scan": {"lattice_angstrom": [[9.567, 5.524, 0.0], [-9.567, 5.524, 0.0], [0.0, 0.0, 46.666]], "sites_fractional": [["Ga", 0.9864, 0.477, 0.6019], ["Ga", 0.169, 0.8331, 0.6022], ["Ga", 0.9988, 0.9999, 0.5986], ["Ga", 0.1671, 0.3307, 0.6005], ["Ga", 0.3261, 0.6612, 0.6072], ["Ga", 0.3391, 0.1699, 0.599], ["Ga", 0.5023, 0.5016, 0.6007], ["Ga", 0.6681, 0.8342, 0.6007], ["Ga", 0.5105, 0.0075, 0.6025], ["Ga", 0.665, 0.3321, 0.6027], ["Ga", 0.8379, 0.6664, 0.6017], ["Ga", 0.8397, 0.1851, 0.6008], ["N", 0.1587, 0.6573, 0.5904], ["N", 0.3391, 0.0015, 0.5878], ["N", 0.1688, 0.1644, 0.5873], ["N", 0.3349, 0.5015, 0.5891], ["N", 0.4971, 0.8303, 0.59], ["N", 0.5034, 0.337, 0.5866], ["N", 0.6709, 0.6674, 0.5877], ["N", 0.8323, 0.0074, 0.5885], ["N", 0.669, 0.1722, 0.5866], ["N", 0.8311, 0.4985, 0.5887], ["N", 0.0015, 0.8323, 0.5871], ["N", 0.009, 0.333, 0.5837], ["Ga", 0.1657, 0.6644, 0.5473], ["Ga", 0.3344, 0.9999, 0.5459], ["Ga", 0.1671, 0.1671, 0.5452], ["Ga", 0.3332, 0.501, 0.5466], ["Ga", 0.4984, 0.8323, 0.547], ["Ga", 0.5012, 0.3343, 0.5452], ["Ga", 0.6674, 0.6664, 0.5457], ["Ga", 0.8327, 0.0018, 0.5459], ["Ga", 0.6666, 0.1674, 0.5454], ["Ga", 0.833, 0.4997, 0.5461], ["Ga", 0.0005, 0.8324, 0.5455], ["Ga", 0.0012, 0.3335, 0.5439], ["N", 0.0, 0.5, 0.5319], ["N", 0.1667, 0.8333, 0.5319], ["N", 0.0, 0.0, 0.5319], ["N", 0.1667, 0.3333, 0.5319], ["N", 0.3333, 0.6667, 0.5319], ["N", 0.3333, 0.1667, 0.5319], ["N", 0.5, 0.5, 0.5319], ["N", 0.6667, 0.8333, 0.5319], ["N", 0.5, 0.0, 0.5319], ["N", 0.6667, 0.3333, 0.5319], ["N", 0.8333, 0.6667, 0.5319], ["N", 0.8333, 0.1667, 0.5319], ["Ga", 0.0, 0.5, 0.4899], ["Ga", 0.1667, 0.8333, 0.4899], ["Ga", 0.0, 0.0, 0.4899], ["Ga", 0.1667, 0.3333, 0.4899], ["Ga", 0.3333, 0.6667, 0.4899], ["Ga", 0.3333, 0.1667, 0.4899], ["Ga", 0.5, 0.5, 0.4899], ["Ga", 0.6667, 0.8333, 0.4899], ["Ga", 0.5, 0.0, 0.4899], ["Ga", 0.6667, 0.3333, 0.4899], ["Ga", 0.8333, 0.6667, 0.4899], ["Ga", 0.8333, 0.1667, 0.4899], ["N", 0.1667, 0.6667, 0.4762], ["N", 0.3333, 1.0, 0.4762], ["N", 0.1667, 0.1667, 0.4762], ["N", 0.3333, 0.5, 0.4762], ["N", 0.5, 0.8333, 0.4762], ["N", 0.5, 0.3333, 0.4762], ["N", 0.6667, 0.6667, 0.4762], ["N", 0.8333, 1.0, 0.4762], ["N", 0.6667, 0.1667, 0.4762], ["N", 0.8333, 0.5, 0.4762], ["N", 0.0, 0.8333, 0.4762], ["N", 1.0, 0.3333, 0.4762], ["Ga", 0.1667, 0.6667, 0.4343], ["Ga", 0.3333, 1.0, 0.4343], ["Ga", 0.1667, 0.1667, 0.4343], ["Ga", 0.3333, 0.5, 0.4343], ["Ga", 0.5, 0.8333, 0.4343], ["Ga", 0.5, 0.3333, 0.4343], ["Ga", 0.6667, 0.6667, 0.4343], ["Ga", 0.8333, 1.0, 0.4343], ["Ga", 0.6667, 0.1667, 0.4343], ["Ga", 0.8333, 0.5, 0.4343], ["Ga", 0.0, 0.8333, 0.4343], ["Ga", 1.0, 0.3333, 0.4343], ["N", 0.0, 0.5, 0.4206], ["N", 0.1667, 0.8333, 0.4206], ["N", 0.0, 0.0, 0.4206], ["N", 0.1667, 0.3333, 0.4206], ["N", 0.3333, 0.6667, 0.4206], ["N", 0.3333, 0.1667, 0.4206], ["N", 0.5, 0.5, 0.4206], ["N", 0.6667, 0.8333, 0.4206], ["N", 0.5, 0.0, 0.4206], ["N", 0.6667, 0.3333, 0.4206], ["N", 0.8333, 0.6667, 0.4206], ["N", 0.8333, 0.1667, 0.4206], ["Ga", 0.0, 0.5, 0.3786], ["Ga", 0.1667, 0.8333, 0.3786], ["Ga", 0.0, 0.0, 0.3786], ["Ga", 0.1667, 0.3333, 0.3786], ["Ga", 0.3333, 0.6667, 0.3786], ["Ga", 0.3333, 0.1667, 0.3786], ["Ga", 0.5, 0.5, 0.3786], ["Ga", 0.6667, 0.8333, 0.3786], ["Ga", 0.5, 0.0, 0.3786], ["Ga", 0.6667, 0.3333, 0.3786], ["Ga", 0.8333, 0.6667, 0.3786], ["Ga", 0.8333, 0.1667, 0.3786], ["N", 0.1667, 0.6667, 0.3649], ["N", 0.3333, 1.0, 0.3649], ["N", 0.1667, 0.1667, 0.3649], ["N", 0.3333, 0.5, 0.3649], ["N", 0.5, 0.8333, 0.3649], ["N", 0.5, 0.3333, 0.3649], ["N", 0.6667, 0.6667, 0.3649], ["N", 0.8333, 1.0, 0.3649], ["N", 0.6667, 0.1667, 0.3649], ["N", 0.8333, 0.5, 0.3649], ["N", 0.0, 0.8333, 0.3649], ["N", 1.0, 0.3333, 0.3649], ["H", 0.3333, 1.0, 0.343], ["H", 0.1667, 0.1667, 0.343], ["H", 0.3333, 0.5, 0.343], ["H", 0.5, 0.8333, 0.343], ["H", 0.6667, 0.6667, 0.343], ["H", 0.6667, 0.1667, 0.343], ["H", 0.8333, 0.5, 0.343], ["H", 0.0, 0.8333, 0.343], ["H", 1.0, 0.3333, 0.343], ["Ga", 0.9842, 0.4916, 0.9943], ["Ga", 0.1658, 0.8303, 0.9988], ["Ga", 0.9978, 0.0036, 0.998], ["Ga", 0.1749, 0.341, 0.9969], ["Ga", 0.3299, 0.6685, 0.0033], ["Ga", 0.333, 0.1662, 0.0002], ["Ga", 0.5043, 0.5026, 0.9995], ["Ga", 0.6671, 0.8375, 0.9991], ["Ga", 0.5019, 0.0033, 0.0035], ["Ga", 0.6612, 0.3278, 0.999], ["Ga", 0.8273, 0.6646, 0.0031], ["Ga", 0.8358, 0.1674, 0.0002], ["N", 0.1547, 0.6587, 0.0132], ["N", 0.331, 0.9989, 0.0144], ["N", 0.1677, 0.1709, 0.0117], ["N", 0.3369, 0.5031, 0.0133], ["N", 0.5011, 0.8356, 0.0144], ["N", 0.4984, 0.3327, 0.0139], ["N", 0.6641, 0.6712, 0.0145], ["N", 0.8331, 0.9999, 0.0146], ["N", 0.6695, 0.1673, 0.0146], ["N", 0.8268, 0.4954, 0.0133], ["N", 0.0002, 0.8346, 0.0125], ["N", 0.0054, 0.3372, 0.0115], ["Ga", 0.1629, 0.6648, 0.0549], ["Ga", 0.3322, 0.9997, 0.056], ["Ga", 0.1665, 0.1677, 0.0546], ["Ga", 0.3336, 0.4993, 0.0554], ["Ga", 0.5013, 0.8338, 0.0562], ["Ga", 0.5003, 0.3334, 0.0554], ["Ga", 0.6657, 0.6676, 0.0559], ["Ga", 0.8333, 0.9998, 0.0555], ["Ga", 0.6679, 0.1674, 0.056], ["Ga", 0.8332, 0.4984, 0.0552], ["Ga", 0.0009, 0.8345, 0.055], ["Ga", 0.0019, 0.3351, 0.0541], ["N", 0.0, 0.5, 0.0694], ["N", 0.1667, 0.8333, 0.0694], ["N", 0.0, 0.0, 0.0694], ["N", 0.1667, 0.3333, 0.0694], ["N", 0.3333, 0.6667, 0.0694], ["N", 0.3333, 0.1667, 0.0694], ["N", 0.5, 0.5, 0.0694], ["N", 0.6667, 0.8333, 0.0694], ["N", 0.5, 0.0, 0.0694], ["N", 0.6667, 0.3333, 0.0694], ["N", 0.8333, 0.6667, 0.0694], ["N", 0.8333, 0.1667, 0.0694], ["Ga", 0.0, 0.5, 0.1113], ["Ga", 0.1667, 0.8333, 0.1113], ["Ga", 0.0, 0.0, 0.1113], ["Ga", 0.1667, 0.3333, 0.1113], ["Ga", 0.3333, 0.6667, 0.1113], ["Ga", 0.3333, 0.1667, 0.1113], ["Ga", 0.5, 0.5, 0.1113], ["Ga", 0.6667, 0.8333, 0.1113], ["Ga", 0.5, 0.0, 0.1113], ["Ga", 0.6667, 0.3333, 0.1113], ["Ga", 0.8333, 0.6667, 0.1113], ["Ga", 0.8333, 0.1667, 0.1113], ["N", 0.1667, 0.6667, 0.125], ["N", 0.3333, 1.0, 0.125], ["N", 0.1667, 0.1667, 0.125], ["N", 0.3333, 0.5, 0.125], ["N", 0.5, 0.8333, 0.125], ["N", 0.5, 0.3333, 0.125], ["N", 0.6667, 0.6667, 0.125], ["N", 0.8333, 1.0, 0.125], ["N", 0.6667, 0.1667, 0.125], ["N", 0.8333, 0.5, 0.125], ["N", 0.0, 0.8333, 0.125], ["N", 1.0, 0.3333, 0.125], ["Ga", 0.1667, 0.6667, 0.167], ["Ga", 0.3333, 1.0, 0.167], ["Ga", 0.1667, 0.1667, 0.167], ["Ga", 0.3333, 0.5, 0.167], ["Ga", 0.5, 0.8333, 0.167], ["Ga", 0.5, 0.3333, 0.167], ["Ga", 0.6667, 0.6667, 0.167], ["Ga", 0.8333, 1.0, 0.167], ["Ga", 0.6667, 0.1667, 0.167], ["Ga", 0.8333, 0.5, 0.167], ["Ga", 0.0, 0.8333, 0.167], ["Ga", 1.0, 0.3333, 0.167], ["N", 0.0, 0.5, 0.1807], ["N", 0.1667, 0.8333, 0.1807], ["N", 0.0, 0.0, 0.1807], ["N", 0.1667, 0.3333, 0.1807], ["N", 0.3333, 0.6667, 0.1807], ["N", 0.3333, 0.1667, 0.1807], ["N", 0.5, 0.5, 0.1807], ["N", 0.6667, 0.8333, 0.1807], ["N", 0.5, 0.0, 0.1807], ["N", 0.6667, 0.3333, 0.1807], ["N", 0.8333, 0.6667, 0.1807], ["N", 0.8333, 0.1667, 0.1807], ["Ga", 0.0, 0.5, 0.2226], ["Ga", 0.1667, 0.8333, 0.2226], ["Ga", 0.0, 0.0, 0.2226], ["Ga", 0.1667, 0.3333, 0.2226], ["Ga", 0.3333, 0.6667, 0.2226], ["Ga", 0.3333, 0.1667, 0.2226], ["Ga", 0.5, 0.5, 0.2226], ["Ga", 0.6667, 0.8333, 0.2226], ["Ga", 0.5, 0.0, 0.2226], ["Ga", 0.6667, 0.3333, 0.2226], ["Ga", 0.8333, 0.6667, 0.2226], ["Ga", 0.8333, 0.1667, 0.2226], ["N", 0.1667, 0.6667, 0.2363], ["N", 0.3333, 1.0, 0.2363], ["N", 0.1667, 0.1667, 0.2363], ["N", 0.3333, 0.5, 0.2363], ["N", 0.5, 0.8333, 0.2363], ["N", 0.5, 0.3333, 0.2363], ["N", 0.6667, 0.6667, 0.2363], ["N", 0.8333, 1.0, 0.2363], ["N", 0.6667, 0.1667, 0.2363], ["N", 0.8333, 0.5, 0.2363], ["N", 0.0, 0.8333, 0.2363], ["N", 1.0, 0.3333, 0.2363], ["H", 0.3333, 1.0, 0.2582], ["H", 0.1667, 0.1667, 0.2582], ["H", 0.3333, 0.5, 0.2582], ["H", 0.5, 0.8333, 0.2582], ["H", 0.6667, 0.6667, 0.2582], ["H", 0.6667, 0.1667, 0.2582], ["H", 0.8333, 0.5, 0.2582], ["H", 0.0, 0.8333, 0.2582], ["H", 1.0, 0.3333, 0.2582], ["O", 0.196, 0.8648, 0.6404], ["Si", 0.2302, 0.5916, 0.6785], ["Si", 0.3871, 0.4691, 0.9372], ["N", 0.7679, 0.8896, 0.7341], ["O", 0.8414, 0.1502, 0.9616], ["Si", 0.6001, 0.5803, 0.8025], ["Er", 0.1884, 0.0378, 0.6632], ["O", 0.8585, 0.145, 0.8637], ["N", 0.265, 0.9104, 0.8472], ["N", 0.979, 0.9989, 0.9576], ["Er", 0.9751, 0.2295, 0.8225], ["Si", 0.3358, 0.8446, 0.9508], ["Si", 0.1354, 0.2704, 0.7621], ["O", 0.8906, 0.9804, 0.8303], ["N", 0.1006, 0.6722, 0.8159], ["Er", 0.9529, 0.1004, 0.7141], ["Er", 0.5146, 0.6633, 0.6717], ["O", 0.8574, 0.86, 0.6853], ["Er", 0.1542, 0.5292, 0.9318], ["O", 0.2234, 0.6412, 0.7555], ["Si", 0.7853, 0.3757, 0.9369], ["N", 0.3445, 0.1836, 0.7933], ["N", 0.4782, 0.6301, 0.8032], ["N", 0.3293, 0.6636, 0.648], ["O", 0.1851, 0.1423, 0.869], ["O", 0.1874, 0.7032, 0.6927], ["O", 0.4838, 0.3404, 0.6886], ["O", 0.9947, 0.2625, 0.746], ["N", 0.863, 0.6682, 0.7199], ["O", 0.0264, 0.4316, 0.8466], ["Er", 0.9589, 0.9873, 0.8738], ["O", 0.0917, 0.9319, 0.9043], ["O", 0.6274, 0.3301, 0.6425], ["O", 0.4703, 0.0013, 0.9618], ["N", 0.5799, 0.2491, 0.8561], ["N", 0.8139, 0.0129, 0.9116], ["O", 0.8059, 0.6609, 0.9634], ["Si", 0.2636, 0.7707, 0.8315], ["O", 0.6811, 0.685, 0.9165], ["Er", 0.2496, 0.1642, 0.915], ["Er", 0.2252, 0.8524, 0.8912], ["N", 0.3248, 0.0104, 0.6944], ["N", 0.287, 0.6424, 0.8511], ["O", 0.3918, 0.6032, 0.9222], ["Er", 0.6496, 0.4584, 0.7214], ["O", 0.378, 0.8373, 0.9179], ["Si", 0.7826, 0.762, 0.7155], ["O", 0.1458, 0.3063, 0.7956], ["O", 0.7641, 0.712, 0.7968], ["O", 0.6183, 0.6368, 0.7087], ["Er", 0.2851, 0.8269, 0.735], ["Er", 0.6656, 0.617, 0.8717], ["O", 0.0702, 0.4607, 0.674], ["Er", 0.3771, 0.597, 0.7548], ["Si", 0.1476, 0.5248, 0.8711], ["Si", 0.9847, 0.5028, 0.8197], ["O", 0.3919, 0.3743, 0.9117], ["O", 0.3312, 0.7079, 0.9649], ["Er", 0.8702, 0.9419, 0.7824], ["N", 0.5946, 0.4841, 0.8317], ["Er", 0.3779, 0.891, 0.6659], ["O", 0.7789, 0.3998, 0.696], ["N", 0.946, 0.4633, 0.9535], ["Er", 0.3347, 0.1341, 0.8408], ["Si", 0.0031, 0.3144, 0.6549], ["O", 0.6123, 0.0399, 0.8816], ["Er", 0.9476, 0.6023, 0.686], ["Si", 0.7826, 0.1304, 0.8946], ["Si", 0.5025, 0.2956, 0.7791], ["Si", 0.4871, 0.1554, 0.9465], ["Er", 0.5625, 0.8044, 0.9103], ["N", 0.1822, 0.8354, 0.9572], ["O", 0.4913, 0.8398, 0.7422], ["O", 0.1426, 0.4144, 0.8939], ["Si", 0.6768, 0.576, 0.9409], ["N", 0.0928, 0.0978, 0.7573], ["O", 0.8579, 0.6901, 0.6438], ["O", 0.127, 0.3036, 0.6391], ["N", 0.6424, 0.2826, 0.9593], ["Si", 0.6628, 0.3775, 0.8311], ["O", 0.3338, 0.5736, 0.7001], ["Er", 0.9519, 0.7543, 0.8236], ["N", 0.5805, 0.757, 0.8599], ["O", 0.6319, 0.2988, 0.7986], ["Si", 0.8354, 0.012, 0.9481], ["O", 0.7108, 0.0948, 0.7223], ["O", 0.9807, 0.9687, 0.6382], ["O", 0.5614, 0.4691, 0.774], ["O", 0.9321, 0.3806, 0.7961], ["O", 0.4352, 0.8346, 0.8206], ["O", 0.2815, 0.3693, 0.7454], ["O", 0.5702, 0.8726, 0.6895], ["O", 0.8365, 0.4944, 0.8312], ["Si", 0.6313, 0.9215, 0.7227], ["O", 0.1413, 0.1352, 0.6959], ["Er", 0.3102, 0.1623, 0.7233], ["O", 0.3517, 0.1615, 0.96], ["Si", 0.4467, 0.6926, 0.8342], ["N", 0.7541, 0.2616, 0.9072], ["O", 0.902, 0.1879, 0.6763], ["O", 0.1108, 0.6253, 0.8918], ["O", 0.6972, 0.8086, 0.6398], ["N", 0.8833, 0.323, 0.6328], ["Er", 0.6736, 0.9747, 0.836], ["Er", 0.7933, 0.2284, 0.7647], ["Er", 0.991, 0.8217, 0.9416], ["O", 0.2493, 0.9786, 0.7549], ["O", 0.3538, 0.2099, 0.6391], ["O", 0.7351, 0.4873, 0.9221], ["O", 0.8771, 0.7639, 0.865], ["N", 0.5246, 0.5086, 0.9593], ["N", 0.4479, 0.1317, 0.9105], ["Er", 0.7083, 0.2048, 0.6727], ["O", 0.5537, 0.0427, 0.6411], ["N", 0.7828, 0.0816, 0.7946], ["Si", 0.4934, 0.3423, 0.6542], ["O", 0.0789, 0.9429, 0.8007], ["Si", 0.8465, 0.8307, 0.6513], ["Si", 0.5901, 0.1839, 0.8882], ["Si", 0.1929, 0.0502, 0.778], ["O", 0.6824, 0.8734, 0.9592], ["O", 0.507, 0.4886, 0.6414], ["O", 0.2327, 0.3905, 0.9561], ["O", 0.5296, 0.261, 0.7464]]}, "definitions": "The barrier for holes is the channel's valence edge less the insulator's, and that for electrons is the insulator's conduction edge less the channel's. By our own rule, the glass's valence edge passes over one filled level for every 20 anions, which in oxides usually puts it 0.2 to 0.7 eV under the highest, and with nitrogen can put it further. Its conduction edge passes over up to as many empty levels that are spread over fewer than ten atoms.", "run_times": ["r²SCAN and HSE06 on the channel's crystal in our DFT code (4 atoms): 11 s on 16 vCPUs (Intel Xeon).", "melt, quench and vibrations of the glass with PET-MAD, 6 runs (111 atoms): 988 to 1,583 s each on 4 vCPUs (AMD EPYC, Intel Xeon).", "r²SCAN relaxation of the glass in our DFT code, 6 runs (111 atoms): 301 to 772 s each on 16 vCPUs (Intel Xeon).", "levels of the glass in our DFT code, once with HSE06 and twice with dielectric-dependent PBE0, 6 runs (111 atoms): 330 to 475 s each on 16 vCPUs (Intel Xeon).", "melt and quench of the insulator on the channel with PET-MAD, 10 runs (292 atoms): 829 to 1,209 s each on 16 vCPUs (AMD EPYC, Intel Xeon).", "r²SCAN relaxation of the stack in our DFT code, 10 runs (382 atoms): 463 to 908 s each on 16 vCPUs (Intel Xeon)."]}